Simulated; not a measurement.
{"formula": "LuCo3", "space_group": "R-3m", "property": "magnetic moments under pressure", "method": {"name": "r²SCAN, from cells of slightly less and more volume with the shape and atoms relaxed, at 0 K", "program": "dft", "known_error": "In our tests of r²SCAN on three strongly magnetic metals, the net moment's fall with pressure was within 12% of the measured one in two of them, but three times too small in YFe₂, and in 29 crystals whose d ln m/d ln V was 1 or more, another meta-GGA found no magnetic order in half, and typically differed by a factor of two in the rest."}, "notes": ["The remaining notes are on the crystal's structure and ground state.", "r²SCAN puts the magnetic metals Cr, Fe and Co too low in energy beside many of their compounds, so one that has been made can seem unstable, most of all where that element is among its competing phases.", "r²SCAN can give a metal moments that are too large, or that the real one lacks, and can choose the wrong order."], "caution": "Some of these results are doubtful; see the notes after them.", "values": {"log_moment_slope_with_log_volume": 0.83, "hydrostatic_bulk_modulus_GPa": 135}, "structure": {"cell": {"a": 4.969, "c": 23.593}, "sites": [["Lu", "3a", 0, 0, 0], ["Lu", "6c", 0, 0, 0.1416], ["Co", "3b", 0, 0, 0.5], ["Co", "6c", 0, 0, 0.3307], ["Co", "18h", 0.1678, 0.8322, 0.251]], "relaxed_in": "r²SCAN", "starting_structure": "a calculated one from the Materials Project"}, "ground_state": {"method": "r²SCAN", "program": "dft", "energy_above_hull_meV_per_atom": 12, "magnetic_order": "ferromagnetic"}, "notes_on_the_results": {"notes": ["With 2% less and more volume (steps of 0.02 in ln V), and the shape and atoms relaxed, in the same magnetic order, the pressure changes by +2.83 and −2.57 GPa, which is a bulk modulus of 135 GPa. Each 1% of volume changes a by 0.39% and c by 0.21%.", "The integral of the spin density's size, which is 1.55 μB per atom, changes by −1.71% when squeezed and by +1.62% when stretched, so d ln m/d ln V is 0.83. The net moment changes by −0.059 and +0.057 μB per formula unit.", "Its elastic constants didn't settle whether the structure is mechanically stable, and these results are for it with its symmetry kept."]}, "run_times": {"this_property": ["r²SCAN relaxation in a fixed cell, 5 runs (12 atoms, 500 k-points, spin-polarised): from 99 s (3 steps) to 3.3 min (4 steps) on 16 vCPUs (AMD EPYC), summing to 12 min."]}}